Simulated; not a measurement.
{"formula": "Mn5Co24", "space_group": "I-43m", "property": "orbital make-up of the electronic states", "method": {"name": "r²SCAN, with Löwdin's projections of the states", "program": "our DFT code", "known_error": "In our tests on 61 crystals, our DFT code and VASP agreed within 0.05 eV on a centre and 1 point on a share nine times in ten, but another choice of orbitals often changes a share by 10 to 60% of itself, and typically moves a centre by 0.1 eV, or by 0.3 for an early metal's d and 0.7 for a metal's p."}, "notes": ["Our DFT code projects the states on free atoms' orbitals, made orthogonal by Löwdin's method, and our own script averages over energy, so counts and shares are approximate.", "A shell's centre is the mean energy of the middle 80% of its filled states, over all its element's atoms, and its marks are the means around their 10% and 90% points. Its count includes its share of the bonds, so a formally empty shell has one too.", "Energies are from the Fermi level, and states are counted down to −12 eV. A shell may have gaps between its marks, so its centre is a mean and needn't be a level. Weight in a distant band can pull a mark far out, and the centre too.", "Densities of states are of both spins, and are converged to about 5%, except beside narrow peaks and in dips. Those at the Fermi level are averaged over about 0.1 eV, so beside a steep edge they take in its tail.", "The rest of the states lies in shells that aren't named, such as most elements' outer s, or in no orbital, as between the atoms. Most metals' empty p shells aren't projected on, so their neighbours' counts and shares take in part of that weight.", "The remaining notes are on the crystal's structure and ground state.", "r²SCAN puts the magnetic metals Cr, Fe and Co too low in energy beside many of their compounds, so one that has been made can seem unstable, most of all where that element is among its competing phases.", "r²SCAN can give a metal moments that are too large, or that the real one lacks, and can choose the wrong order."], "structure": {"cell": {"a": 8.701}, "sites": [["Mn", "2a", 0, 0, 0], ["Mn", "8c", 0.1852, 0.1852, 0.1852], ["Co", "24g", 0.0917, 0.0917, 0.7171], ["Co", "24g", 0.1404, 0.1404, 0.4638]], "relaxed_in": "r²SCAN", "starting_structure": "a calculated one from the Alexandria database"}, "values": {"filled_shells": {"Mn 3d": {"electrons_per_atom": 5.7, "centre_eV": -2.52, "lower_mark_eV": -4.8, "upper_mark_eV": -1.2}, "Co 3d": {"electrons_per_atom": 7.8, "centre_eV": -2.95, "lower_mark_eV": -5.0, "upper_mark_eV": -1.2}}, "states_at_the_fermi_level_per_eV_per_atom": 0.78, "mean_states_per_eV_per_atom_in_ranges_from_the_fermi_level": {"−1.5 to 0 eV": 0.81, "−0.3 to 0 eV": 0.51, "0 to 0.3 eV": 0.88, "0 to 1.5 eV": 1.05}, "shares_at_the_fermi_level_percent": {"Co 3d": 82, "Mn 3d": 7, "the rest": 12}, "states_at_the_fermi_level_per_eV_per_atom_of_its_element": {"Mn 3d": 0.3, "Co 3d": 0.76}}, "ground_state": {"method": "r²SCAN", "program": "our DFT code", "energy_above_hull_meV_per_atom": 17, "magnetic_order": "ferromagnetic"}, "notes_on_the_results": {"notes": ["Within 1.5 eV of the Fermi level the density of states, per eV and atom and averaged over about 0.1 eV, is highest (2.01) at the lower end of that range. Within 1.5 eV of the Fermi level it is lowest (0.37) at −0.90 eV."]}, "run_times": {"this_property": ["Our DFT code, r²SCAN single point with density of states (29 atoms, 6×6×6 k-mesh, 11×11×11 k-mesh for the density of states, spin-polarised): 4.0 min on 16 vCPUs (AMD EPYC)."]}}